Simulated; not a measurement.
{"formula": "Fe(SeO4)F", "space_group": "P-1", "property": "lattice thermal conductivity", "of": {"temperature_K": 600}, "method": {"name": "the phonons' Boltzmann equation with three-phonon, four-phonon and isotope scattering but none by spins, and wave-like tunnelling between branches, on forces from r²SCAN+U", "program": "The DFT code, phono3py 4.13 and FourPhonon 1.3, with our own scripts for the force constants", "known_error": "In our test of r²SCAN near 300 K on 7 crystals with such strongly damped phonons, it was typically a factor of 1.4 from the measured value, and mostly too low. None of those was a metal or a magnet, or held hydrogen."}, "notes": ["The crystal is taken as perfectly ordered, and any mixing of its elements on one kind of site, as in a solid solution, would usually lower the conductivity, and greatly if their masses differ widely.", "The conductivity is a mean over directions, for the perfect lattice as it is at 0 K, whether or not that survives to this temperature.", "The force constants were fitted to the forces in 70 randomly displaced supercells, with Born charges found by perturbation theory with PBEsol+U, on the crystal as relaxed in that, with a U of 3.5 eV on Fe.", "The forces are those of the antiferromagnetic state that was calculated, at 0 K. Heat that the spins carry is left out, and so is their scattering of phonons. That scattering would lower the lattice's part, above all where the spins are disordered. In our test at 300 K, MnF₂, MnO and MnTe, and NiO and Fe₂O₃ with a U, came out at 0.7 to 1.4 times their measured conductivities, but Cr₂O₃ at 3.4 times.", "The strongest bonds set the cubic forces' share, which says little of a loosely held atom.", "The carriers' medians are weighted by the heat that each mode carries, and that of the free path needn't be the product of the other two. These medians follow whichever modes still carry the heat, so more scattering can raise them.", "Branches are counted from the lowest at each wavevector.", "The phonons' mesh has 567 wavevectors, and a listed mode's share of the heat is that of all its equivalent wavevectors together. The modes nearest Γ also stand for the longer waves that the mesh misses, so their shares, and those of the lowest frequencies, depend on the mesh. The four-phonon rates are sampled at random, so the lifetime and share of a mode that is scattered mostly that way can be far off.", "Tunnelling between branches is in the conductivity, and is left out of the shares of the heat and of the medians.", "An element's sites are numbered in the order in which the structure lists them.", "The heat capacity and the diffusivity too are the vibrations' alone.", "Wavevectors q are in the reciprocal axes of the conventional cell.", "The remaining notes are on the crystal's structure and ground state.", "In our tests on oxides, the gap in r²SCAN with a U missed measured ones by 0.5 eV on average, and was about as often too wide as too narrow.", "r²SCAN+U can choose the wrong magnetic order, or give one to a crystal that really has none."], "caution": "Some of these results are doubtful; see the notes after them.", "structure": {"cell": {"a": 5.385, "b": 5.336, "c": 7.593, "alpha": 66.85, "beta": 68.21, "gamma": 82.11}, "sites": [["Fe", "1a", 0, 0, 0], ["Fe", "1g", 0, 0.5, 0.5], ["Se", "2i", 0.3584, 0.0596, 0.2644], ["O", "2i", 0.2216, 0.1941, 0.439], ["O", "2i", 0.3268, 0.8444, 0.8442], ["O", "2i", 0.2182, 0.1719, 0.0882], ["O", "2i", 0.3353, 0.7257, 0.3789], ["F", "2i", 0.0423, 0.3386, 0.7651]], "relaxed_in": "r²SCAN+U (U = 2.5 eV on Fe)", "starting_structure": "a calculated one from the Open Quantum Materials Database"}, "values": {"conductivity_W_per_m_K": 2.0, "conductivity_by_axis_W_per_m_K": {"a": 1.9, "b": 1.8, "c": 2.0}, "principal_conductivities_W_per_m_K": [1.6, 2.1, 2.3], "isotopically_pure_conductivity_W_per_m_K": 2.0, "conductivity_in_100_nm_grains_W_per_m_K": 1.8, "conductivity_by_axis_within_one_100_nm_grain_W_per_m_K": {"a": 1.7, "b": 1.6, "c": 1.8}, "frequency_below_which_heat_is_carried_in_100_nm_grains_cm-1": {"50%": 67, "90%": 298}, "percent_of_heat_by_the_lowest_three_branches_in_100_nm_grains": 66, "lattice_thermal_diffusivity_mm2_per_s": 0.71, "isochoric_heat_capacity_MJ_per_m3_K": 2.83, "heat_carriers": {"median_free_path_nm": 7.1, "median_speed_km_per_s": 2.7, "median_lifetime_ps": 2.6, "percent_of_heat_capacity_that_carries_half_the_heat": 1.1}, "frequency_below_which_heat_is_carried_cm-1": {"50%": 59, "90%": 278}, "percent_of_heat_by_frequency_cm-1": {"0 to 50": 40, "50 to 100": 32, "100 to 150": 8, "150 to 200": 4, "200 to 250": 4, "250 to 300": 4, "300 to 350": 3, "350 to 400": 2, "over 400": 4}, "percent_of_heat_by_branch": {"1": 21, "2": 32, "3": 17, "4": 3, "5": 2, "6": 2, "7 to 42": 23}, "modes_that_carry_the_most_heat": [{"branch": 2, "at": "q = (0, 1/9, 1/9)", "equivalent_wavevectors": 2, "frequency_cm-1": 23, "speed_km_per_s": 3.0, "lifetime_ps": 30, "percent_of_heat": 2.6}, {"branch": 3, "at": "q = (0, 0, 1/7)", "equivalent_wavevectors": 2, "frequency_cm-1": 40, "speed_km_per_s": 5.3, "lifetime_ps": 8.6, "percent_of_heat": 2.3}, {"branch": 2, "at": "q = (1/9, 0, 0)", "equivalent_wavevectors": 2, "frequency_cm-1": 22, "speed_km_per_s": 2.9, "lifetime_ps": 25, "percent_of_heat": 2.1}, {"branch": 2, "at": "q = (0, 0, 1/7)", "equivalent_wavevectors": 2, "frequency_cm-1": 27, "speed_km_per_s": 4.2, "lifetime_ps": 11, "percent_of_heat": 1.8}, {"branch": 3, "at": "q = (1/9, 0, 1/7)", "equivalent_wavevectors": 2, "frequency_cm-1": 44, "speed_km_per_s": 5.0, "lifetime_ps": 6.7, "percent_of_heat": 1.7}, {"branch": 2, "at": "q = (1/9, 1/9, 1/9)", "equivalent_wavevectors": 2, "frequency_cm-1": 29, "speed_km_per_s": 3.0, "lifetime_ps": 17, "percent_of_heat": 1.5}, {"branch": 1, "at": "q = (1/9, 0, 0)", "equivalent_wavevectors": 2, "frequency_cm-1": 14, "speed_km_per_s": 2.9, "lifetime_ps": 17, "percent_of_heat": 1.4}, {"branch": 3, "at": "q = (0, 1/9, −2/63)", "equivalent_wavevectors": 2, "frequency_cm-1": 44, "speed_km_per_s": 5.2, "lifetime_ps": 5.0, "percent_of_heat": 1.4}], "heat_capacity_weighted_anharmonic_linewidth_percent_of_frequency": 5.8, "cubic_forces_at_classical_thermal_displacements_percent_of_harmonic": 22, "four_phonon_percent_of_heat_carrying_phonons_scattering": 29, "tunnelling_percent_of_conductivity": 29}, "ground_state": {"method": "r²SCAN+U", "program": "dft", "energy_above_hull_meV_per_atom": 0, "magnetic_order": "antiferromagnetic"}, "notes_on_the_results": {"notes": ["The direction of the lowest principal value lies 34° from b.", "The conductivity would be 37% higher without four-phonon scattering, and unchanged in the relaxation-time approximation.", "Our own correction for the longest sound waves, which phono3py's mesh samples poorly, gives 9% of the conductivity.", "The grains' walls are taken to scatter every phonon. The conductivity in grains includes 0.57 W/(m K) of tunnelling, which was calculated again with the walls' scattering added to the modes' widths. The values by axis within one grain include tunnelling.", "Tunnelling isn't calculated again for the mean values without four-phonon scattering and with one isotope of each element, but is held at 0.57 W/(m K).", "By the fitted force constants, the lowest optical mode at Γ is 78 cm⁻¹, with 72% of its kinetic energy on O (35% on O3 and 30% on O2) and 23% on Se; and the lowest mode of the waves that double the cell, at q = (0, 0, 1/2), is 47 cm⁻¹, with 41% of its kinetic energy on O (14% on O1 and 11% on O2), 38% on Se and 15% on Fe (15% on Fe2). A mode can be low because its atoms are heavy, so these shares needn't show which atom is held most loosely.", "At 600 K its phonons are strongly damped. Heat then also shifts their frequencies, which is left out, and can change the value by a third or more.", "A separate calculation of its harmonic spectrum, by frozen waves, found no imaginary mode at its own wavevectors.", "The remaining notes are on the crystal's structure and ground state.", "The crystal's relaxation moved far from the starting structure."]}, "run_times": {"this_property": ["Drawing of randomly displaced supercells: 3 s on 4 vCPUs (AMD EPYC).", "r²SCAN+U single point, 74 runs (spin-polarised): from 14 s (84 atoms, 4 k-points) to 83 s (140 atoms, 2×2×2 k-mesh) on 16 vCPUs, summing to 45 min.", "PBEsol+U single point, 2 runs (28 atoms, spin-polarised): 12 s (36 k-points) and 19 s (120 k-points) on 16 vCPUs.", "PBEsol+U relaxation (28 atoms, 36 k-points, spin-polarised, 5 steps): 20 s on 16 vCPUs (AMD EPYC).", "PBEsol+U single point with band energies, 3 runs (28 atoms, 120 k-points, spin-polarised): from 22 s (bands at 15 k-points) to 52 s (bands at 131 k-points) on 16 vCPUs (AMD EPYC), summing to 99 s.", "PBEsol+U DFPT permittivity and Born charges with their ground state (28 atoms, 48 k-points, further k-points of its own for the field's response, spin-polarised): 2.2 min on 16 vCPUs (AMD EPYC).", "phono3py and FourPhonon, phonon Boltzmann transport with three-phonon scattering and randomly sampled four-phonon processes, after a fit of force constants to given forces (14 atoms, 567 three-phonon q-points): 9.0 min on 16 vCPUs (Intel Xeon).", "Together these used 16 vCPU-hours."]}}